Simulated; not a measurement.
{"property": "binding energies and charge levels of a defect pair", "host": "bulk 2H-MoS₂", "formula": "MoS2", "space_group": "P6_3/mmc", "defect": "Cl on a site of S next to W on a site of Mo", "symbol": "Cl_S–W_Mo", "method": "The defects' values and the gaps are calculated by DFT, and not measured. The main ones are the hybrid HSE06's, with r²SCAN's beside them where those were obtained. The program is the DFT code, a plane-wave PAW code, at 420 eV, with one mean-value k-point in each supercell. In every functional the cell is held at the measured lattice, and the host's sites and the distances between them are r²SCAN's. At each charge r²SCAN relaxed many starts in the small cell (sites, bonds made or broken, spins and random moves), and the best of those in the main cell. HSE06 then relaxed the best few at the charges that might be stable, with further starts where a carrier might settle on one atom. Charged cells have Kumagai and Oba's correction (Phys. Rev. B 89, 195205), by our own code, with the static permittivity. Band edges are the perfect crystal's in the same functional, a hybrid's from a coarse mesh plus r²SCAN's change to a fine one, and they aren't shifted to the measured gap. As a check of the size, r²SCAN's lowest structures were relaxed again in the large cell. There is no spin–orbit coupling, dispersion term or vibrational energy. Each run's spin is collinear and fixed. Open shells with no net spin were tried only on dangling bonds in a covalent crystal, or where some moments had turned over by themselves. Holes on separate anions were mostly tried only with parallel spins, so their net spin is undecided.", "known_error": "Against 60 measured levels of pairs, most of them in Si and none a deep one in an oxide, this method's HSE06 missed by 0.09 eV on average and by at most 0.42, so close levels or spins may be in the wrong order, and 14 of the 60 came out metastable or at or beyond a band's edge. Against 18 measured binding energies HSE06 missed by 0.21 eV on average and by at most 0.74, nearly always binding too strongly. Other functionals' values weren't checked against measurements. Levels in wide-gap oxides and nitrides are probably less sure, since they move with the share of exact exchange. The large cell moved about 95% of r²SCAN's levels and bindings by 0.09 eV or less, though it tends to move a layered host's further. Searching 61 defects again, with three times the random moves, found a lower state in HSE06 for 5 of them, by 0.2 to 0.5 eV, and at 7 of 183 stable charges.", "definitions": "The two parts are nearest neighbours of their kinds of site, and an interstitial lies beside its partner or on an atom beside it. A binding energy is the separate parts' energy less the pair's, so it's positive where they attract. At a fixed charge the parts share it in the cheapest way that their counted states allow, which may leave a hole (h⁺) or an electron (e⁻) to the crystal. At a given Fermi level each has its own stable charge, and electrons come and go at that level. A neutral defect is the lowest of its neutral state and its charged ones with their carriers given to the crystal, at the band's edge or self-trapped. Each charge has the lowest sites, shape and spin that were found for it, so a level may join states on unlike sites. Levels are thermodynamic. Stable charges, structures and unlabelled values are HSE06's. A level at or just beyond an edge is of a localised state, and may lie inside the real gap, above all where HSE06's is too narrow. Another functional's values are for the same charges, from its own valence band, and may lie outside its own gap. They're left out where no such state was obtained in it, or its lowest isn't counted. A state isn't counted if a carrier has over 30% of its weight spread on the far half of the atoms, so shallow, hydrogen-like levels are missing, and such a donor or acceptor shows as charged across the gap. Nor is one in which the host breaks down at an extreme charge, by joining its anions with more holes than the parts bring or by further atoms leaving their sites, though most that have a milder charge's shape do count, as do most pairs with v_O at +2. Such states weren't searched in full. A state's energy is its cell's less the perfect cell's, with its electrons exchanged at the valence band's top and no reservoir for its atoms. Its nearest atoms are in Å from its middle. An atom's moment is the spin in its share of the cell, which can be a neighbour's dangling bond's. A small v is a vacancy.", "notes_with_values_in_HSE06_unless_they_name_another_method": [], "band_gap_eV": {"HSE06": 1.44, "r2SCAN": 1.0}, "binding_energies": {"at_fixed_charge": [{"reaction": "Cl_S(+1) + W_Mo(0) → Cl_S–W_Mo(+1)", "binding_eV": {"HSE06": -0.05, "r2SCAN": -0.05, "r2SCAN_in_the_large_cell": -0.06}}, {"reaction": "Cl_S(0) + W_Mo(0) → Cl_S–W_Mo(0)", "binding_eV": {"HSE06": -0.07, "r2SCAN": -0.08, "r2SCAN_in_the_large_cell": -0.08}}], "by_fermi_level_in_HSE06": [{"fermi_level": "the valence band's top", "reaction": "Cl_S(+1) + W_Mo(0) → Cl_S–W_Mo(+1)", "binding_eV": {"HSE06": -0.05}}, {"fermi_level": "mid-gap", "reaction": "Cl_S(+1) + W_Mo(0) → Cl_S–W_Mo(+1)", "binding_eV": {"HSE06": -0.05}}, {"fermi_level": "the conduction band's bottom", "reaction": "Cl_S(0) + W_Mo(0) → Cl_S–W_Mo(0)", "binding_eV": {"HSE06": -0.07}}], "between_neutral_defects_in_HSE06": {"binding_eV": {"HSE06": -0.07}, "with_their_carriers_in_the_crystal": []}, "further_apart_in_r2SCAN": {"charge": 1, "about": "Some pairings beyond nearest neighbours, on the nearest pair's kinds of site, each relaxed once at its spin, with no search. A negative energy means that it's bound more strongly.", "pairings": [{"sites_apart_Å": 3.98, "energy_above_the_nearest_pair_eV": {"r2SCAN": -0.07}}, {"sites_apart_Å": 4.61, "energy_above_the_nearest_pair_eV": {"r2SCAN": -0.05}}, {"sites_apart_Å": 5.08, "energy_above_the_nearest_pair_eV": {"r2SCAN": -0.06}}]}}, "stable_charges_in_HSE06": [1, 0], "charge_transition_levels": [{"transition": "(+1/0)", "above_valence_band_eV": {"HSE06": 0.91, "r2SCAN": 0.71, "r2SCAN_in_the_large_cell": 0.73}, "below_conduction_band_in_HSE06_eV": 0.53}], "parts_alone": {"Cl_S": {"stable_charges_in_HSE06": [1, 0], "charge_transition_levels": [{"transition": "(+1/0)", "above_valence_band_eV": {"HSE06": 0.89, "r2SCAN": 0.69, "r2SCAN_in_the_large_cell": 0.71}, "below_conduction_band_in_HSE06_eV": 0.55}]}, "W_Mo": {"stable_charges_in_HSE06": [0], "charge_transition_levels": []}}, "states": [{"method": "HSE06", "charge": 1, "stable_for_fermi_levels_eV": [0.0, 0.91], "net_spin_μB": 0, "structure": "One Cl lies on a 3-fold site of S, with 1 W at 2.45 Å, 2 Mo at 2.45 Å and 1 S at 3.10 Å. One W lies on a 6-fold site of Mo, with 5 S at 2.38 to 2.39 Å and 1 Cl at 2.45 Å. Those two atoms are 2.45 Å apart.", "energy_eV": {"HSE06": -5604.739}, "of_which_Kumagai_Oba_correction_eV": 0.154, "nearest_atoms": ["Cl 0.00 0.92 0.80", "W 0.00 -0.92 -0.80", "S 1.57 -1.82 -2.35", "S -1.57 -1.82 -2.35", "S 0.00 0.93 -2.30", "S 1.59 -1.82 0.73", "S -1.59 -1.83 0.73", "Mo -1.61 1.86 -0.79", "Mo 1.61 1.86 -0.79", "Mo 1.58 -3.65 -0.81", "Mo -1.58 -3.65 -0.81", "Mo -3.16 -0.88 -0.81", "Mo 3.16 -0.88 -0.81", "S -3.19 0.94 0.73", "S 3.19 0.94 0.73", "S 1.59 3.69 0.73", "S -1.60 3.69 0.73"]}, {"method": "HSE06", "charge": 0, "stable_for_fermi_levels_eV": [0.91, 1.44], "net_spin_μB": 1, "structure": "One W lies on a 6-fold site of Mo, with 5 S at 2.38 to 2.39 Å and 1 Cl at 2.45 Å. One Cl lies on a 3-fold site of S, with 1 W at 2.45 Å, 2 Mo at 2.46 to 2.76 Å and 2 S at 3.06 to 3.08 Å. Those two atoms are 2.45 Å apart. Its largest moments, in μB, are 0.76 on Mo, 0.12 on Mo and 0.10 on Cl.", "energy_eV": {"HSE06": -5603.83}, "of_which_Kumagai_Oba_correction_eV": 0, "nearest_atoms": ["W 0.07 -0.88 -0.85", "Cl -0.07 0.88 0.85", "S -1.50 -1.78 -2.41", "S 1.63 -1.78 -2.41", "S 1.67 -1.79 0.67", "S -1.53 -1.80 0.67", "S 0.07 0.97 -2.36", "Mo -1.55 1.89 -0.85", "Mo 1.74 1.91 -0.97", "S -3.14 0.97 0.67", "Mo 1.65 -3.61 -0.87", "Mo -1.52 -3.62 -0.88", "Mo -3.10 -0.86 -0.87", "Mo 3.24 -0.86 -0.88", "S -1.52 3.73 0.67", "S 1.67 3.70 0.63", "S 3.24 0.98 0.64"]}, {"method": "HSE06", "charge": -1, "stable_for_fermi_levels_eV": null, "net_spin_μB": 0, "structure": "One Cl lies 0.46 Å from a 3-fold site of S, with 1 W at 2.47 Å, 2 Mo at 2.48 to 3.06 Å and 2 S at 2.96 Å. One W lies on a 6-fold site of Mo, with 5 S at 2.38 to 2.40 Å and 1 Cl at 2.47 Å. Those two atoms are 2.47 Å apart.", "energy_eV": {"HSE06": -5602.236}, "of_which_Kumagai_Oba_correction_eV": 0.122}], "search": {"charges_tried": [-3, -2, -1, 0, 1, 2, 3], "r2SCAN_relaxations_in_the_small_cell": 338, "r2SCAN_relaxations_in_the_main_cell": 21, "HSE06_relaxations": 4}, "host_crystal": {"lattice": "measured (Physical Review B 65, 0921051, 2002), with the atoms relaxed in r²SCAN", "primitive_cell_Å": ["3.1690 0.0000 0.0000", "-1.5845 2.7444 0.0000", "0.0000 0.0000 12.3240"], "atoms_Å": ["Mo 0.0000 1.8296 3.0810", "Mo 1.5845 0.9148 9.2430", "S 0.0000 1.8296 7.6898", "S 1.5845 0.9148 4.6342", "S 1.5845 0.9148 1.5278", "S 0.0000 1.8296 10.7962"], "static_permittivity_in_r2SCAN_xx_yy_zz": [14.9, 14.9, 6.0], "supercells": {"small": {"atoms": 72, "nearest_image_Å": 11}, "main": {"atoms": 120, "nearest_image_Å": 12.7, "matrix": [[4, 0, 0], [0, -1, -1], [3, 5, 0]], "k_point": [0.23, 0.27, 0.25]}, "large": {"atoms": 240, "nearest_image_Å": 17.6}}}, "run_times": ["search of many r²SCAN relaxations, four at a time, in the small cell, 10 runs (72 atoms): 887 to 3,644 s each on 16 vCPUs (AMD EPYC).", "r²SCAN relaxation, in the main cell, 28 runs: 52 to 544 s each on 8 vCPUs (AMD EPYC, Intel Xeon).", "HSE06 band edges, in the primitive cell (6 atoms): 14 s on 32 vCPUs (AMD EPYC).", "r²SCAN band edges, in the primitive cell, 2 runs (6 atoms): 10 s each on 32 vCPUs (AMD EPYC).", "HSE06 relaxation, in the main cell, 5 runs: 6 to 17 s each on one H100.", "r²SCAN relaxation, in the large cell: 50 s on 32 vCPUs (AMD EPYC).", "r²SCAN relaxation, in the large cell, 3 runs: 5 to 11 s each on one H100."]}